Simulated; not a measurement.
{"formula": "CrB4", "space_group": "Immm", "property": "Seebeck coefficient against doping and temperature", "of": {"carriers": "holes"}, "method": {"name": "Boltzmann equation at a constant relaxation time, on r²SCAN's bands with spin–orbit coupling", "program": "The DFT code and BoltzTraP2 26.3.1", "known_error": "In our tests on six undoped semimetals at 300 K, it had the wrong sign in four, and missed the measured coefficients by 9 to 177 μV/K. In later tests with the DFT code on ScAs and WSi₂, whose bands overlap by over 1 eV, it had the right signs, and missed their small coefficients by up to 7 μV/K. Our only test on a doped crystal whose bands overlap by over 0.1 eV in r²SCAN was Cu₃SbSe₄, which is really a semiconductor, and there it missed measured coefficients by up to 340 μV/K."}, "notes": ["BoltzTraP2 interpolated the bands from 722 k-points that symmetry leaves distinct, and misses further points near the edges by about 13 meV.", "Each mass is that of one parabolic band with as many holes and the same conductivity or Seebeck coefficient. Those are of the holes alone, and count the undoped crystal's own among them.", "The values without an axis are for grains of all orientations side by side.", "While one sign of carrier conducts, the coefficient depends on how the relaxation time changes with energy, and not on its length. The second set of values has scattering in proportion to the density of states, which in doped crystals missed measurements by more, nearly always falling short, and sometimes had the wrong sign. Among undoped semimetals it had the measured sign in CoSi, NbP, NbAs, TaAs and ScAs, but on r²SCAN's bands not in Fe₂VAl.", "Doping only moves the Fermi level in the static crystal's bands, which is crude at 10²¹ per cm³. Phonon drag and polarons are left out, and whether the crystal can be so doped or so heated isn't calculated.", "The remaining notes are on the crystal's structure and ground state.", "A real form can lie above another if it is made at high pressure or temperature. DFT can also misrank two forms, as r²SCAN puts rutile above anatase, and hcp Co above bcc.", "r²SCAN puts the magnetic metals Cr, Fe and Co too low in energy beside many of their compounds, so one that has been made can seem unstable, most of all where that element is among its competing phases."], "caution": "Some of these results are doubtful; see the notes after them.", "values": {"seebeck_coefficient_microvolt_per_K": null}, "structure": {"cell": {"a": 2.85, "b": 4.731, "c": 5.46}, "sites": [["Cr", "2a", 0, 0, 0], ["B", "8l", 0, 0.1961, 0.3422]], "relaxed_in": "r²SCAN", "starting_structure": "a calculated one from the Materials Project"}, "ground_state": {"method": "r²SCAN", "program": "dft", "energy_above_hull_meV_per_atom": 9, "magnetic_order": "none"}, "notes_on_the_results": {"notes": ["The interpolation misses further points near the edges by about 13 meV, which is more than our check allows. So the figures are only a guide, and aren't counted as this crystal's values.", "The undoped crystal's own electrons and holes change the coefficient by 10 μV/K or more up to 10²¹ per cm³ at 300 K, up to 10²¹ at 600 K and up to 10²¹ at 900 K, and the second set's often at heavier doping and lower temperature too. Those values, of which some even have their sign reversed, hang on the overlap, and on giving electrons and holes the same relaxation time. r²SCAN can close a real gap.", "The bands have an overlap of 0.56 eV, against an overlap of 0.60 eV without spin–orbit coupling. A narrow gap or an overlap can change much with the method, and these results with it.", "Within 0.3 eV of their top, the valence bands have maxima at a point near k = (0, 0, 0.78) (2 valleys) and at a point near k = (0.08, 0, 0.77) (4 valleys, 0.01 eV lower). Here k is in the reciprocal axes of the conventional cell. Valleys with a barrier of under 15 meV between them count as one.", "If the real crystal has a gap, even HSE06 may leave it too narrow or closed, since the structure was relaxed without one, which can move the bonds that set it.", "The undoped values hang on the overlap, and the coefficient above all on the assumption that electrons and holes have the same relaxation time.", "No doping that was calculated gives the coefficient the carriers' own sign, so they have no power factor.", "The remaining notes are on the crystal's structure and ground state.", "The crystal lies 9 meV per atom above another structure of this formula, one from the Materials Project in space group Pnnm."]}, "run_times": {"this_property": ["r²SCAN+SOC single point with band energies, 3 runs (5 atoms, 1,440 k-points): from 8 s (bands at 200 k-points) to 9 s (bands at 261 k-points) on 16 vCPUs (AMD EPYC), summing to 25 s.", "BoltzTraP2, band interpolation and Boltzmann transport (5 atoms, 5 bands, 722 irreducible k-points): 15 s on 4 vCPUs (AMD EPYC).", "BoltzTraP2, band interpolation and search for valleys (5 atoms, 5 bands, 722 irreducible k-points): 13 s on 4 vCPUs (AMD EPYC).", "Together these used 8.5 vCPU-minutes."]}}